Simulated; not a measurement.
{"material": "amorphous Ta₉₀Ti₁₀ oxide", "family": "amorphous high-κ oxides", "design": {"base": "Ta", "second": "Ti", "second_percent": 10, "third": null, "third_percent": 0, "fourth": null, "fourth_percent": 0, "nitrogen": 0}, "nominal_atomic_percent": {"O": 71.01, "Ta": 26.09, "Ti": 2.9}, "method": "One cell of this glass, which learned potentials quenched from the melt and DFT then relaxed. One cell's values scatter about the glass's. Springs kept the hot anions from pairing. So fast a quench leaves more disorder than a real glass has, and the composition may really crystallise or unmix. VASP then calculated the cells in r²SCAN+rVV10 at one k-point, without spin. A cell counts as relaxed if no force is over 0.15 eV/Å. A learned potential proposes how the ions follow a strain or a field, and directions in which it slides are pinned. That can leave one cell's modulus a fifth too high. The moduli are Voigt's averages, an upper bound. Neighbours are counted within 1.32 times the cation's usual distance to its three nearest anions, and their means are over the cations. The mean bond length averages each kind of bond's median. The formation energy is from the elements' crystals and molecules, whose runs had their own cutoff and k-meshes, with no correction. The electrons' responses are plain r²SCAN's. The spectrum is of independent electrons on a finer mesh, with the empty bands raised by HSE06's shift. Tauc's line is fitted where α is 30,000 to 200,000 per cm, and no gap is given where it ends well below the cells' lowest transitions. The index is at 633 nm, from ε∞ in a finite field, with that spectrum's dispersion.", "check_against_measurements": {"summary": "Against measurements on dense films and bulk glasses of oxides and oxynitrides, this method's mean error, and its root-mean-square error in a change, were: density 1% low and 5% (45 cases); Young's modulus 18% low and 21% (29 cases); index 1% high and 3% (34 cases); dielectric constant κ 3% low and 37% (76 cases); Tauc gap 13% low and 23% (31 cases, and 1 with no value). Over amorphous materials of all sorts, they were 1% high and 2% for 50 bond lengths, and 1% high and 13% for 53 coordination numbers. No formation energy or thermal conductivity was compared.", "properties": {"density": {"bar": "met", "least_change_taken_as_resolved": "12%"}, "Young's modulus": {"bar": "missed, with an error in a change of 21% (23% among films), against a bar of 11% and 64% for predicting no change", "least_change_taken_as_resolved": "26%"}, "refractive index": {"bar": "missed, with an error in a change of 4.1% among films, against a bar of 3.5% and 19% for predicting no change", "least_change_taken_as_resolved": "7%"}, "dielectric constant κ": {"bar": "missed, with an error in a change of 37% (45% among films), against a bar of 15% and 90% for predicting no change", "least_change_taken_as_resolved": "57%"}, "Tauc gap": {"bar": "missed, with an error in a change of 23%, against a bar of 9% and 39% for predicting no change", "least_change_taken_as_resolved": "26%"}, "mean bond length": {"bar": "missed, with an error in a change of 2.7% among films, against a bar of 2% and 22% for predicting no change", "least_change_taken_as_resolved": "4%"}, "mean coordination number": {"bar": "missed, with an error in a change of 13% (15% among films), against a bar of 10% and 69% for predicting no change", "least_change_taken_as_resolved": "17%"}}}, "atoms_in_the_cell": {"O": 71, "Ta": 26, "Ti": 3}, "density_g_per_cm3": 7.187, "youngs_modulus_gpa": 99.437, "mean_coordination": 5.483, "mean_bond_length_angstrom": 1.947, "formation_energy_ev_per_atom": -3.05, "static_dielectric_constant": 20.041, "refractive_index": 2.121, "tauc_gap_ev": 4.726, "bulk_modulus_gpa": 73.718, "shear_modulus_gpa": 38.989, "electronic_dielectric_constant": 4.311, "hse06_gap_between_levels_at_gamma_ev": 4.781, "failures": [], "structure_from_the_learned_potential": {"cubic_cell_side_angstrom": 11.208, "positions_angstrom": {"O": [[11.17, 1.515, 2.607], [10.763, 7.175, 3.61], [9.232, 6.581, 8.88], [10.982, 8.006, 1.288], [9.004, 9.104, 4.505], [9.519, 4.092, 10.197], [6.689, 10.423, 5.19], [2.126, 6.495, 2.295], [7.758, 2.796, 1.548], [5.563, 2.441, 11.198], [5.124, 7.597, 1.557], [4.972, 0.528, 9.408], [11.065, 9.847, 8.915], [0.067, 8.295, 6.532], [8.368, 8.981, 7.146], [7.111, 9.932, 9.796], [9.1, 0.783, 10.692], [3.899, 4.445, 1.127], [11.154, 10.191, 3.463], [7.427, 5.564, 3.825], [1.84, 1.366, 4.299], [4.444, 1.705, 2.046], [5.21, 9.757, 7.183], [0.624, 7.338, 9.763], [4.059, 9.409, 4.197], [2.255, 8.703, 7.967], [4.296, 4.796, 6.306], [6.818, 3.121, 5.466], [2.026, 2.615, 1.807], [11.166, 2.505, 5.186], [0.242, 2.072, 10.111], [3.634, 6.466, 8.527], [6.683, 11.121, 1.005], [1.983, 6.836, 5.126], [9.583, 5.486, 1.594], [5.579, 4.356, 8.725], [0.368, 4.549, 2.974], [2.458, 1.099, 11.161], [0.365, 5.026, 5.865], [3.137, 6.618, 11.079], [7.006, 5.708, 6.598], [6.521, 7.938, 4.369], [0.509, 5.368, 0.135], [6.416, 7.325, 8.269], [4.444, 0.746, 5.158], [4.606, 7.246, 6.063], [9.029, 10.302, 1.825], [9.252, 4.015, 6.757], [4.639, 6.048, 3.45], [10.574, 10.885, 6.192], [7.501, 2.328, 9.226], [2.467, 10.853, 2.456], [3.491, 2.815, 9.747], [9.047, 0.6, 4.383], [1.96, 10.348, 5.697], [1.557, 2.765, 7.648], [2.68, 4.115, 4.228], [1.887, 0.175, 8.32], [10.131, 2.082, 7.93], [1.977, 9.197, 10.79], [6.53, 1.368, 3.634], [9.307, 6.495, 5.955], [9.321, 8.986, 10.739], [8.144, 7.884, 2.214], [0.186, 4.774, 8.431], [5.442, 1.914, 7.305], [6.781, 5.455, 1.514], [9.039, 3.783, 3.919], [7.775, 0.721, 6.733], [0.165, 10.729, 0.487], [4.33, 8.83, 9.875]], "Ta": [[1.853, 1.774, 9.225], [8.621, 10.416, 5.883], [3.483, 5.709, 4.876], [6.527, 7.009, 2.661], [5.334, 8.908, 5.405], [11.13, 3.456, 6.843], [2.687, 7.78, 9.688], [0.074, 9.027, 10.634], [9.448, 2.35, 9.608], [8.189, 7.108, 7.479], [5.638, 2.476, 9.098], [3.682, 2.706, 0.583], [8.292, 10.45, 0.056], [9.758, 8.869, 2.796], [8.063, 4.493, 5.423], [5.429, 10.008, 9.019], [0.969, 9.858, 7.347], [1.282, 0.637, 1.444], [10.852, 0.643, 4.375], [6.333, 1.541, 1.811], [0.296, 6.089, 1.811], [5.153, 5.902, 7.66], [8.24, 4.487, 2.304], [6.269, 1.275, 5.647], [0.029, 6.824, 5.409], [2.998, 11.102, 4.365]], "Ti": [[3.756, 6.281, 1.52], [10.674, 5.579, 9.738], [1.33, 3.14, 3.488]]}}, "structure_relaxed_by_dft": {"cubic_cell_side_angstrom": 11.14, "positions_angstrom": {"O": [[10.881, 1.619, 2.522], [10.704, 7.161, 3.575], [9.161, 6.528, 8.861], [10.966, 8.006, 1.284], [9.022, 9.085, 4.486], [9.446, 4.06, 10.164], [6.656, 10.372, 5.104], [2.143, 6.51, 2.339], [7.743, 2.735, 1.509], [5.514, 2.413, 0.022], [5.138, 7.58, 1.537], [4.855, 0.521, 9.37], [10.947, 9.836, 8.845], [0.022, 8.245, 6.5], [8.286, 8.906, 7.09], [7.048, 9.868, 9.729], [9.028, 0.751, 10.608], [3.888, 4.462, 1.172], [0.004, 10.238, 3.355], [7.398, 5.472, 3.789], [1.76, 1.199, 3.803], [4.377, 1.71, 2.09], [5.192, 9.719, 7.118], [0.576, 7.319, 9.705], [4.065, 9.261, 4.135], [2.22, 8.639, 7.848], [4.283, 4.727, 6.262], [6.818, 3.08, 5.477], [1.931, 2.669, 1.77], [0.168, 2.461, 5.16], [0.229, 2.072, 10.069], [3.533, 6.356, 8.452], [6.574, 11.004, 1.03], [1.97, 6.81, 5.101], [9.559, 5.481, 1.573], [5.53, 4.328, 8.734], [0.381, 4.602, 3.006], [2.426, 1.084, 0.041], [0.388, 4.978, 5.834], [3.081, 6.591, 11.008], [6.964, 5.62, 6.601], [6.567, 7.839, 4.385], [0.554, 5.333, 0.141], [6.343, 7.279, 8.231], [4.363, 0.73, 5.056], [4.587, 7.181, 6.021], [8.945, 10.32, 1.858], [9.253, 3.936, 6.727], [4.664, 6.026, 3.43], [10.505, 10.843, 6.132], [7.433, 2.299, 9.163], [2.595, 10.581, 2.309], [3.459, 2.822, 9.744], [8.897, 0.662, 4.415], [1.937, 10.334, 5.622], [1.608, 2.734, 7.673], [2.7, 4.086, 4.214], [1.877, 0.151, 8.268], [10.1, 2.013, 7.868], [1.976, 9.175, 10.662], [6.465, 1.397, 3.626], [9.23, 6.406, 5.904], [9.255, 8.92, 10.726], [8.127, 7.863, 2.188], [0.217, 4.766, 8.395], [5.339, 1.905, 7.26], [6.782, 5.401, 1.486], [9.055, 3.733, 3.897], [7.657, 0.672, 6.772], [0.204, 10.716, 0.545], [4.28, 8.711, 9.764]], "Ta": [[1.86, 1.709, 9.264], [8.592, 10.375, 5.884], [3.505, 5.718, 4.859], [6.526, 6.945, 2.639], [5.364, 8.851, 5.365], [0.003, 3.43, 6.874], [2.596, 7.699, 9.566], [0.078, 9.081, 10.583], [9.383, 2.317, 9.539], [8.122, 7.043, 7.451], [5.563, 2.443, 9.074], [3.614, 2.717, 0.635], [8.198, 10.372, 0.079], [9.719, 8.865, 2.76], [8.066, 4.459, 5.403], [5.36, 9.936, 8.966], [0.937, 9.842, 7.268], [1.309, 0.638, 1.633], [10.7, 0.761, 4.233], [6.269, 1.524, 1.795], [0.324, 6.112, 1.802], [5.105, 5.834, 7.634], [8.247, 4.417, 2.27], [6.197, 1.263, 5.626], [0.027, 6.78, 5.374], [3.002, 10.921, 4.225]], "Ti": [[3.742, 6.297, 1.495], [10.602, 5.544, 9.719], [1.312, 3.195, 3.52]]}}, "run_times": ["melt and quench on the learned potential PET-MAD-S 1.6 (with VASP's single points, to correct its pressure), 6 runs (100 atoms): 4,305 to 9,550 s each on 4 vCPUs (AMD EPYC, Intel Xeon).", "r²SCAN+rVV10 relaxation in VASP, 6 runs (100 atoms): 669 to 3,731 s each on 16 vCPUs (AMD EPYC, Intel Xeon).", "r²SCAN response to a field in VASP, 4 runs (100 atoms): 1,489 to 3,689 s each on 16 vCPUs (AMD EPYC, Intel Xeon).", "r²SCAN+rVV10 force constants in VASP, 4 runs (100 atoms): 542 to 1,099 s each on 16 vCPUs (AMD EPYC, Intel Xeon).", "r²SCAN+rVV10 elastic constants in VASP, 6 runs (100 atoms): 961 to 2,087 s each on 16 vCPUs (AMD EPYC, Intel Xeon).", "HSE06 levels in VASP, 4 runs (100 atoms): 225 to 354 s each on 16 vCPUs (AMD EPYC, Intel Xeon).", "r²SCAN optical spectrum in VASP, 4 runs (100 atoms): 628 to 964 s each on 16 vCPUs (AMD EPYC, Intel Xeon)."]}